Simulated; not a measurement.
{"formula": "Rb4AgCl7", "space_group": "C2/m", "property": "relaxed structure and formation energy", "method": {"name": "r²SCAN+rVV10", "program": "dft"}, "notes": ["A learned potential took the relaxation's first steps, and DFT finished it. No distortion of lower symmetry was looked for, except any that an order of spins or orbitals brings, so the crystal may be unstable against one.", "The hull is built from a list of measured and predicted phases of these elements, in the same method. Most of those were relaxed by a learned potential and then loosely by DFT, which in a few left the potential's cell as it was.", "In our tests the cohesive energies of 22 transition metals missed by 0.4 eV per atom on average, and a compound carries its elements' errors in proportion.", "A label such as Rb1 counts that element's sites, in the structure's order.", "The formation energy is relative to bcc Rb, fcc Ag and Cl₂ molecules.", "Our list of phases has no other structure of this formula, so none was compared."], "caution": "Some of these results are doubtful; see the notes after them.", "structure": {"cell": {"a": 16.171, "b": 5.107, "c": 10.719, "beta": 118.73}, "sites": [["Rb", "4i", 0.2798, 0, 0.6963], ["Rb", "4i", 0.4483, 0, 0.2647], ["Ag", "2a", 0, 0, 0], ["Cl", "2b", 0, 0.5, 0], ["Cl", "4i", 0.0702, 0, 0.2508], ["Cl", "4i", 0.2405, 0, 0.9909], ["Cl", "4i", 0.3498, 0, 0.4539]], "relaxed_in": "r²SCAN+rVV10", "before_relaxation": {"source": "a calculated one from the Alexandria database", "space_group": "C2/m", "cell": {"a": 17.076, "b": 5.128, "c": 11.213, "beta": 119.15}, "sites": [["Rb", "4i", 0.2824, 0, 0.6874], ["Rb", "4i", 0.4524, 0, 0.2708], ["Ag", "2a", 0, 0, 0], ["Cl", "2b", 0, 0.5, 0], ["Cl", "4i", 0.0666, 0, 0.2456], ["Cl", "4i", 0.2452, 0, 0.9918], ["Cl", "4i", 0.3508, 0, 0.4472]]}}, "values": {"formation_energy_eV_per_atom": -1.66, "energy_above_hull_meV_per_atom": 77, "cohesive_energy_eV_per_atom": 2.97, "band_gap_eV": 0.0, "states_at_fermi_level_per_eV_per_atom": 0.007, "unenhanced_sommerfeld_coefficient_mJ_per_K2_per_mol_of_atoms": 0.016, "density_g_per_cm3": 2.99, "volume_Å3_per_atom": 32.34, "magnetic_order": "none", "dimensions_of_bonding": 3, "is_polar": false, "nearest_neighbours_Å": {"Ag–Cl": 2.36, "Cl–Cl": 2.57, "Rb–Cl": 3.12}, "neighbours": {"Rb1": "7 Cl at 3.20 to 3.51 Å", "Rb2": "8 Cl (6 at 3.12 to 3.32 and 2 at 3.91 Å)", "Ag": "4 Cl (2 at 2.36 and 2 at 2.55 Å) [AgCl₄ square]", "Cl1": "2 Ag at 2.55 Å (180° apart) and 4 Rb (2 at 3.32 and 2 at 3.48 Å)", "Cl2": "1 Ag at 2.36 Å and 4 Rb (2 at 3.27 and 2 at 3.38 Å)", "Cl3": "2 Cl at 2.57 Å (168° apart) and 4 Rb (1 at 3.23, 1 at 3.51 and 2 at 3.91 Å)", "Cl4": "5 Rb at 3.12 to 3.29 Å"}, "lowest_mixture_of_other_formulas": [{"formula": "RbCl", "space_group": "Pm-3m", "share_of_atoms": 0.417, "formation_energy_eV_per_atom": -2.282, "structure_is_from": "the Materials Project"}, {"formula": "RbAgCl3", "space_group": "Pm-3m", "share_of_atoms": 0.417, "formation_energy_eV_per_atom": -1.366, "structure_is_from": "the Materials Project"}, {"formula": "RbCl3", "space_group": "Pnma", "share_of_atoms": 0.167, "formation_energy_eV_per_atom": -1.3, "structure_is_by_analogy": true}], "energy_above_that_mixture_meV_per_atom": 77}, "notes_on_the_results": {"notes": ["The states at the Fermi level are averaged over about 0.1 eV. The mesh of k-points doesn't resolve so few, so they and the Sommerfeld coefficient are only rough.", "Through its 4 Cl, Ag shares corners with 2 Ag (Ag–Cl–Ag 180°). That count leaves out Rb.", "The RbCl in the mixture lies 5 meV per atom below its usual form, which is in space group Fm-3m (COD 9009736).", "No lower state came from starting with parallel or opposed spins.", "Any gap is under 0.05 eV, as the valence and conduction bands touch or nearly do. They are at most 0.04 eV apart.", "Its bands, in r²SCAN+rVV10, touch or overlap only slightly, and that functional can close a real gap."], "on_the_method": {"known_error": "On compounds with a large volume per atom in our tests, it missed measured formation enthalpies by 0.06 eV per atom and volumes by 1.7% on average. Its competing phases and elements may have used any of our builds. Put on one zero, their energies agreed within 0.13 meV per atom in nine of ten, but about one magnetic run in fifty ended in another state."}}, "run_times": {"relaxation_and_ground_state": ["The learned potential PET-MAD, first guess at the structure, which DFT may not use (12 atoms): 9 s on 4 vCPUs (AMD EPYC).", "r²SCAN+rVV10 single point, 5 runs (12 atoms): from 16 s (60 k-points, light settings) to 23 s (30 k-points, spin-polarised) on 4 vCPUs (Intel Xeon), summing to 94 s.", "r²SCAN+rVV10 single point, 12 runs: from 6 s (12 atoms, 54 k-points, spin-polarised, light settings) to 27 s (24 atoms, 30 k-points, spin-polarised, light settings) on 16 vCPUs, summing to 3.6 min.", "r²SCAN+rVV10 relaxation, 2 runs (12 atoms): 13 s (48 k-points, 6 steps) and 21 s (108 k-points, 5 steps) on 16 vCPUs (Intel Xeon).", "r²SCAN+rVV10 single point with band energies, 5 runs (12 atoms, 60 k-points): from 7 s (bands at 21 k-points) to 13 s (bands at 104 k-points) on 16 vCPUs, summing to 50 s.", "Together these used 87 vCPU-minutes."]}}